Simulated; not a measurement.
{"formula": "WN2", "space_group": "Fd-3m", "property": "orbital make-up of the electronic states", "method": {"name": "r²SCAN, with Löwdin's projections of the states", "program": "our DFT code", "known_error": "In our tests on 61 crystals, our DFT code and VASP agreed within 0.05 eV on a centre and 1 point on a share nine times in ten, but another choice of orbitals often changes a share by 10 to 60% of itself, and typically moves a centre by 0.1 eV, or by 0.3 for an early metal's d and 0.7 for a metal's p."}, "notes": ["Our DFT code projects the states on free atoms' orbitals, made orthogonal by Löwdin's method, and our own script averages over energy, so counts and shares are approximate.", "A shell's centre is the mean energy of the middle 80% of its filled states, over all its element's atoms, and its marks are the means around their 10% and 90% points. Its count includes its share of the bonds, so a formally empty shell has one too.", "What a shell has below the lowest energy that is counted, as in the 2s bands of N, O and F, is left out, so its count can be short.", "Energies are from the valence-band top, and states are counted down to −12 eV. A shell may have gaps between its marks, so its centre is a mean and needn't be a level. Weight in a distant band can pull a mark far out, and the centre too.", "The shares of the highest filled and the lowest empty state are means over any states that are degenerate with them. Those within 0.3 eV can differ, since a flatter band nearby can outweigh that state.", "The rest of the states lies in shells that aren't named, such as most elements' outer s, or in no orbital, as between the atoms. Most metals' empty p shells aren't projected on, so their neighbours' counts and shares take in part of that weight.", "These states are calculated without spin–orbit coupling, which would split W 5d."], "caution": "The crystal's structure or ground state is in some doubt; see the notes after the results.", "structure": {"origin_choice": 2, "cell": {"a": 8.504}, "sites": [["W", "8a", 0.125, 0.125, 0.125], ["N", "16c", 0, 0, 0]], "relaxed_in": "r²SCAN", "starting_structure": "a calculated one from the Materials Project"}, "values": {"filled_shells": {"W 5d": {"electrons_per_atom": 3.4, "centre_eV": -4.03, "lower_mark_eV": -5.1, "upper_mark_eV": -1.9}, "N 2p": {"electrons_per_atom": 4.1, "centre_eV": -2.84, "lower_mark_eV": -5.0, "upper_mark_eV": -0.6}}, "shares_within_0.3_eV_of_the_valence_band_top_percent": {"N 2p": 94, "W 5d": 5, "the rest": 2}, "shares_within_0.3_eV_of_the_conduction_band_bottom_percent": {"W 5d": 89, "N 2p": 10, "the rest": 1}, "shares_of_the_highest_filled_state_percent": {"N 2p": 99, "the rest": 1}, "shares_of_the_lowest_empty_state_percent": {"W 5d": 100}}, "ground_state": {"method": "r²SCAN", "program": "our DFT code", "energy_above_hull_meV_per_atom": 166, "magnetic_order": "none"}, "notes_on_the_results": {"notes": ["The remaining notes are on the crystal's structure and ground state.", "The crystal's relaxation began in space group Pna2_1 with 12 atoms in the primitive cell, and ended within 0.03 Å of the higher symmetry of space group Fd-3m.", "Another structure of this formula, one from the Materials Project in space group P6_3/mmc, lies 59 meV per atom below the crystal.", "At its size, the gap in r²SCAN is typically 20 to 40% too narrow, by our tests, and can be under half the real one."]}, "run_times": {"this_property": ["Our DFT code, r²SCAN single point with density of states (6 atoms, 6×6×6 k-mesh, 11×11×11 k-mesh for the density of states): 10 s on 4 vCPUs (AMD EPYC)."]}}